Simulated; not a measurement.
{"formula": "FeNi", "space_group": "C2/m", "property": "plasma frequency and Fermi velocity", "method": {"name": "r²SCAN", "program": "The DFT code and BoltzTraP2 26.3.1", "known_error": "In our tests on 28 metals, its plasma frequencies missed the measured ones by 13% in the median and were mostly too high, most of all in the magnets Fe and FeSn, at 1.7 and 2.6 times the measured."}, "notes": ["BoltzTraP2 interpolated the bands from 1352 irreducible k-points. The sums over the Fermi surface are at 300 K, without spin–orbit coupling. The plasma frequency is Drude's, unscreened. All electrons are taken to have one mean free path λ, which isn't calculated. Correlations that make electrons heavier are left out.", "These are the figures of the magnetic order that is given, and can change much with that order.", "The remaining notes are on the crystal's structure and ground state.", "r²SCAN puts the magnetic metals Cr, Fe and Co too low in energy beside many of their compounds, so one that has been made can seem unstable, most of all where that element is among its competing phases.", "r²SCAN can give a metal moments that are too large, or that the real one lacks, and can choose the wrong order."], "caution": "The crystal's structure or ground state is in some doubt; see the notes after the results.", "values": {"plasma_frequency_eV": 6.45, "rms_fermi_velocity_1e5_m_per_s": 4.84, "resistivity_times_mean_free_path_1e-16_ohm_m2": 7.8, "lowest_plasma_frequency_eV": 5.86, "highest_plasma_frequency_eV": 7.16, "resistivity_times_mean_free_path_along_best_axis_1e-16_ohm_m2": 5.56, "resistivity_times_mean_free_path_along_worst_axis_1e-16_ohm_m2": 11.5, "spin_polarisation_of_current_percent": 63}, "structure": {"cell": {"a": 8.32, "b": 2.516, "c": 4.359, "beta": 99.94}, "sites": [["Fe", "4i", 0.1212, 0, 0.3557], ["Ni", "4i", 0.3718, 0, 0.1352]], "relaxed_in": "r²SCAN", "starting_structure": "a calculated one from the Alexandria database"}, "ground_state": {"method": "r²SCAN", "program": "dft", "energy_above_hull_meV_per_atom": 46, "magnetic_order": "ferromagnetic"}, "notes_on_the_results": {"notes": ["The plasma frequency is 7.16 eV along b, 6.25 at 6° from a and 5.86 at 6° from the normal to the ab plane, with a root mean square of 6.45.", "The resistivity times λ is 5.56 × 10⁻¹⁶ Ω m² along b, 8.48 at 2° from a and 11.5 at 2° from the normal to the ab plane, with a harmonic mean of 7.80.", "The mean plasma frequency is 5.83 eV for the majority spin and 2.76 eV for the minority spin, which add in squares. In these sums the two spins have 0.14 and 0.63 states per eV and atom, with root-mean-square velocities of 10.4 and 2.28 × 10⁵ m/s. With one relaxation time, the current's spin polarisation is 63%, in favour of the majority spin.", "The remaining notes are on the crystal's structure and ground state.", "The crystal lies 46 meV per atom above another structure of this formula, a measured one (COD 9010017) in space group P4/mmm."]}, "run_times": {"this_property": ["r²SCAN single point with band energies, 4 runs (4 atoms, 5,184 k-points, spin-polarised): from 28 s (bands at 676 k-points) to 36 s (bands at 320 k-points) on 16 vCPUs (AMD EPYC), summing to 2.1 min.", "BoltzTraP2, band interpolation and Boltzmann transport, 2 runs (4 atoms, 9 bands): 15 s (467 irreducible k-points) and 24 s (1,352 irreducible k-points) on 4 vCPUs (AMD EPYC).", "Together these used 36 vCPU-minutes."]}}